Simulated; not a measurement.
{"formula": "La2CoRhSi4", "space_group": "Amm2", "property": "relaxed structure and formation energy", "method": {"name": "r²SCAN", "program": "dft", "known_error": "On magnetic metals in our tests, it missed measured formation enthalpies by 0.08 eV per atom and volumes by 2% on average. Its competing phases and elements may have used any of our builds. Put on one zero, their energies agreed within 0.13 meV per atom in nine of ten, but about one magnetic run in fifty ended in another state."}, "notes": ["A learned potential took the relaxation's first steps, and DFT finished it. No distortion of lower symmetry was looked for, except any that an order of spins or orbitals brings, so the crystal may be unstable against one.", "The hull is built from a list of measured and predicted phases of these elements, in the same method. Most of those were relaxed by a learned potential and then loosely by DFT, which in a few left the potential's cell as it was.", "In our tests the cohesive energies of 22 transition metals missed by 0.4 eV per atom on average, and a compound carries its elements' errors in proportion.", "The states at the Fermi level are averaged over about 0.1 eV.", "A label such as La1 counts that element's sites, in the structure's order.", "The formation energy is relative to double hcp La, ferromagnetic fcc Co (lower in r²SCAN than its usual form), fcc Rh and diamond Si.", "Our list of phases has no other structure of this formula, so none was compared.", "r²SCAN puts the magnetic metals Cr, Fe and Co too low in energy beside many of their compounds, so one that has been made can seem unstable, most of all where that element is among its competing phases. In our tests, the formation energies of CoSb, Co₂P, Zr₂Co, HfCo₂, FeGe, FeSi and Cr₃Si lay about 0.1 to 0.2 eV per atom above measured ones, but those of Pt's alloys with Cr or Fe (CrPt₃, FePt, FePt₃ and Fe₃Pt) lay about as far below.", "r²SCAN can give a metal moments that are too large, or that the real one lacks, and can choose the wrong order."], "structure": {"cell": {"a": 4.102, "b": 4.24, "c": 17.115}, "sites": [["La", "2a", 0, 0, 0], ["La", "2b", 0.5, 0, 0.2091], ["Co", "2a", 0, 0, 0.3544], ["Rh", "2b", 0.5, 0, 0.8549], ["Si", "2a", 0, 0, 0.6416], ["Si", "2a", 0, 0, 0.7887], ["Si", "2b", 0.5, 0, 0.4198], ["Si", "2b", 0.5, 0, 0.5671]], "relaxed_in": "r²SCAN", "before_relaxation": {"source": "a calculated one from the Open Quantum Materials Database", "space_group": "Amm2", "cell": {"a": 4.072, "b": 4.197, "c": 17.312}, "sites": [["La", "2a", 0, 0, 0], ["La", "2b", 0.5, 0, 0.2064], ["Co", "2a", 0, 0, 0.3527], ["Rh", "2b", 0.5, 0, 0.8538], ["Si", "2a", 0, 0, 0.6402], ["Si", "2a", 0, 0, 0.7847], ["Si", "2b", 0.5, 0, 0.4207], ["Si", "2b", 0.5, 0, 0.5656]]}}, "values": {"formation_energy_eV_per_atom": -0.84, "energy_above_hull_meV_per_atom": 21, "cohesive_energy_eV_per_atom": 5.43, "band_gap_eV": 0.0, "states_at_fermi_level_per_eV_per_atom": 0.49, "unenhanced_sommerfeld_coefficient_mJ_per_K2_per_mol_of_atoms": 1.16, "density_g_per_cm3": 6.16, "volume_Å3_per_atom": 18.61, "magnetic_order": "antiferromagnetic", "kind_of_order_is_decided_in_this_method": true, "net_moment_μB_per_formula_unit": 0.0, "dimensions_of_bonding": 3, "is_polar": true, "nearest_neighbours_Å": {"Co–Si": 2.34, "Rh–Si": 2.34, "Si–Si": 2.41, "La–Si": 3.17}, "neighbours": {"La1 and La2": "10 Si at 3.17 to 3.25 Å, 2 Rh at 3.22 to 3.27 Å and 2 Co at 3.22 to 3.27 Å [1 more Si at 3.60 to 3.62 Å]", "Co": "4 Si (2 at 2.34 and 2 at 2.40 Å), 4 Rh at 2.95 Å and 4 La (2 at 3.22 and 2 at 3.27 Å)", "Rh": "4 Si (2 at 2.34 and 2 at 2.39 Å), 4 Co at 2.95 Å and 4 La (2 at 3.22 and 2 at 3.27 Å)", "Si1 and Si4": "3 Si at 2.41 to 2.52 Å and 6 La at 3.17 to 3.22 Å", "Si2 and Si3": "2 Rh at 2.34 to 2.39 Å, 2 Co at 2.34 to 2.40 Å, 1 Si at 2.52 Å and 4 La at 3.25 Å [1 more La at 3.60 to 3.62 Å]"}, "lowest_mixture_of_other_formulas": [{"formula": "La2RhSi3", "space_group": "P6/mmm", "share_of_atoms": 0.75, "formation_energy_eV_per_atom": -0.989, "structure_is_from": "the Materials Project"}, {"formula": "CoSi", "space_group": "P2_13", "share_of_atoms": 0.25, "formation_energy_eV_per_atom": -0.479, "structure_is_from": "the Materials Project"}], "energy_above_that_mixture_meV_per_atom": 21}, "run_times": {"relaxation_and_ground_state": ["The learned potential PET-OMat, first guess at the structure, which DFT may not use (8 atoms): 9 s on 4 vCPUs (Intel Xeon).", "r²SCAN single point, 6 runs (8 atoms): from 13 s (200 k-points, light settings) to 27 s (240 k-points, spin-polarised, light settings) on 4 vCPUs (AMD EPYC), summing to 2.0 min.", "r²SCAN single point, 8 runs (spin-polarised): from 16 s (16 atoms, 120 k-points, light settings) to 54 s (16 atoms, 288 k-points) on 16 vCPUs (AMD EPYC), summing to 3.1 min.", "r²SCAN relaxation, 3 runs (spin-polarised): from 25 s (8 atoms, 270 k-points, 6 steps) to 40 s (16 atoms, 147 k-points, 4 steps) on 16 vCPUs (AMD EPYC), summing to 98 s.", "r²SCAN single point with band energies (16 atoms, 288 k-points, bands at 219 k-points, spin-polarised): 1.7 min on 16 vCPUs (AMD EPYC).", "Together these used 1.9 vCPU-hours."]}}